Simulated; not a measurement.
{"formula": "NaAm(CO3)2", "space_group": "Pmc2_1", "property": "effective masses", "method": {"name": "r²SCAN without spin–orbit coupling or phonons, as the bare bands' conductivity masses, averaged over each edge's carriers at 300 K", "program": "The DFT code and BoltzTraP2 26.3.1"}, "notes": ["A carrier's mass is the harmonic mean over directions.", "The distance to the next band is the least at one k-point, among the states within 0.1 eV of the edge.", "The moments are held in their order, which a real crystal may have lost at 300 K. Another order, even of nearly the same energy, can halve or double a heavy mass.", "Values are capped at 50 mₑ. A heavier mass is only rough, and the interpolation's noise can make it far too light.", "In reality an actinide's 5f bands are much changed by spin–orbit coupling and by correlation, which are left out, so the figures for any edge that is made of them are only a rough guide.", "The remaining notes are on the crystal's structure and ground state.", "Nearly all the compounds of Am from which the hull is built are copies of like elements' compounds, so a missing competing phase is likelier than usual.", "A partly filled 5f shell has several states in r²SCAN, and a calculation can end in one that is up to 0.1 eV per atom above the lowest, with another gap and another ranking of the magnetic orders. In our tests against measurement, r²SCAN bound trivalent americium too weakly, by about 0.8 eV for each Am atom, and tetravalent by 0.4. So it can make americium divalent where it really isn't.", "The ground state's moments on americium are the spins alone, without the orbital moments that spin–orbit coupling brings. In trivalent americium, the usual kind, the orbital moment cancels the spin, so americium may really have no moment.", "r²SCAN puts the filled 5f levels of americium too high and the empty ones too low, so the real gap may be much wider than r²SCAN's, as it was by 1.5 to 2 eV in our tests of three dioxides.", "With spin–orbit coupling a gap in r²SCAN is usually too narrow, so it needn't be nearer the real one than the gap without.", "r²SCAN can choose the wrong magnetic order, or give one to a crystal that really has none."], "caution": "Some of these results are doubtful; see the notes after them.", "values": {"electron_mass_mₑ": 8.6, "electron_masses_by_direction_mₑ": {"along a": 3.2, "along c": 32, "along b": "over 50"}, "electron_density_of_states_mass_mₑ": 8.9, "effective_density_of_conduction_states_at_300_K_per_cm3": 6.6e+20, "distance_to_the_next_conduction_band_of_its_spin_eV": 0.0, "hole_mass_mₑ": 45, "hole_masses_by_direction_mₑ": {"along a": 18, "along c": "over 50", "along b": "over 50"}, "hole_density_of_states_mass_mₑ": 20, "effective_density_of_valence_states_at_300_K_per_cm3": 2.2e+21, "distance_to_the_next_valence_band_of_its_spin_eV": 0.0}, "structure": {"cell": {"a": 5.119, "b": 6.366, "c": 7.08}, "sites": [["Na", "2a", 0, 0.0275, 0], ["Am", "2b", 0.5, 0.3625, 0.3068], ["C", "2a", 0, 0.4711, 0.9694], ["C", "2b", 0.5, 0.081, 0.7172], ["O", "2a", 0, 0.3483, 0.3892], ["O", "2b", 0.5, 0.2649, 0.6435], ["O", "4c", 0.2204, 0.3814, 0.0031], ["O", "4c", 0.2875, 0.0181, 0.253]], "relaxed_in": "r²SCAN", "starting_structure": "a guess, made by putting other elements into another crystal's structure, with its cell estimated from like compounds, by learned potentials and a fit to DFT's volumes"}, "ground_state": {"method": "r²SCAN", "program": "dft", "energy_above_hull_meV_per_atom": 0, "magnetic_order": "antiferromagnetic"}, "notes_on_the_results": {"notes": ["Electrons: 3.16 mₑ along a, 31.5 along c and over 100000 along b, with a harmonic mean of 8.62. Their density-of-states mass, with all bands and valleys, is 8.87 mₑ. At the edge's own wavevector, the next band of its spin lies 0.07 eV higher. Among the states within 0.1 eV of the edge, that vertical distance falls to zero.", "Holes: 17.9 mₑ along a, 95 along c and 5000 along b, with a harmonic mean of 44.9. Their density-of-states mass, with all bands and valleys, is 20.0 mₑ. At the edge's own wavevector, the next band of its spin lies 0.02 eV lower. Among the states within 0.1 eV of the edge, that vertical distance falls to zero.", "The gap of these bands, 0.60 eV, is well under HSE06's, 3.20, so their edges may be other states than the real ones, or have other shapes.", "The magnetic cell is twice as large as the crystal's primitive cell. That folds the bands, so the next band can be the same one, brought from another wavevector.", "The remaining notes are on the crystal's structure and ground state.", "The ground state's band edges weren't searched for again with spin–orbit coupling, so its gap with that may be too wide."], "on_the_method": {"known_error": "We have no test on magnets or on bands as narrow as its electrons' and holes', whose masses depend strongly on the functional, and whose real carriers often hop as small polarons."}}, "run_times": {"this_property": ["r²SCAN single point with band energies, 4 runs (40 atoms, 80 k-points, spin-polarised): from 3.2 min (bands at 30 k-points) to 29 min (bands at 320 k-points) on 16 vCPUs (Intel Xeon), summing to 55 min.", "BoltzTraP2, band interpolation and Boltzmann transport (40 atoms, 20 bands, 88 irreducible k-points): 5 s on 4 vCPUs (Intel Xeon).", "Together these used 15 vCPU-hours."]}}